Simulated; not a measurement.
{"formula": "KCeBe2H8", "space_group": "R-3m", "property": "magnetic ground state among collinear orders", "method": {"name": "r²SCAN", "program": "dft", "known_error": "On compounds of Ce, Yb and the actinides in our tests, it told rightly whether a magnet has a net moment or is an antiferromagnet in 29 of 41, and gave moments to 30 of 43 that have no magnetic order. Its competing phases and elements may have used any of our builds. Put on one zero, their energies agreed within 0.13 meV per atom in nine of ten, but about one magnetic run in fifty ended in another state."}, "notes": ["The moments are spins alone, and a site's is that within a sphere whose radius is about 0.4 of its atom's shortest bond.", "r²SCAN leaves the 4f electron of trivalent Ce at the Fermi level, which can make an insulator a metal. A partly filled 4f shell has several states in r²SCAN, and a calculation can end in one that is up to 0.1 eV per atom above the lowest.", "The moment on Ce is the spin alone, without the orbital moment, which opposes the spin and is usually larger."], "caution": "Some of these results are doubtful; see the notes after them.", "structure": {"cell": {"a": 4.684, "c": 20.986}, "sites": [["K", "3a", 0, 0, 0], ["Ce", "3b", 0, 0, 0.5], ["Be", "6c", 0, 0, 0.2365], ["H", "6c", 0, 0, 0.1654], ["H", "18h", 0.1674, 0.8326, 0.4101]], "relaxed_in": "r²SCAN", "starting_structure": "a calculated one from the Alexandria database"}, "values": {"magnetic_order": "antiferromagnetic", "kind_of_order_is_decided_in_this_method": false, "net_moment_μB_per_formula_unit": 0.0, "site_moments_μB": {"Ce": [0.91, -0.91]}, "list_of_orders": [{"order": "the ground state's order (spins opposed in 2/3 of the Ce–Ce pairs at 4.68 Å and 1/3 at 7.50 Å)", "energy_meV_per_magnetic_atom": -66}, {"order": "spins opposed in 2/3 of the Ce–Ce pairs at 4.68 Å and 2/3 at 7.50 Å", "energy_meV_per_magnetic_atom": -66}, {"order": "parallel spins", "energy_meV_per_magnetic_atom": 0}, {"order": "spins opposed in none of the Ce–Ce pairs at 4.68 Å and all at 7.50 Å", "energy_meV_per_magnetic_atom": 0.1}]}, "ground_state": {"method": "r²SCAN", "program": "dft", "energy_above_hull_meV_per_atom": 0}, "notes_on_the_results": {"notes": ["By their coarse meshes of k-points, the list's energies can be several meV off.", "The magnetic order is undecided, since the states that were compared may fill their orbitals differently. The values are for the one that ends lowest. Spins are opposed in 2/3 of the Ce–Ce pairs at 4.68 Å. The spins form alternating (101) layers, 4.0 Å apart.", "This is the lowest state found from five collinear starts. The list's distances and energies, per Ce, are from rougher runs with fewer k-points, on the structure relaxed from parallel spins. With the two compared states relaxed and with the full k-points, this state lies 67 meV per Ce below parallel spins. The list leaves out the state without moments, which lies at +545.", "In our runs on such 4f spins, the parallel order and the best opposed one mostly lie within a few meV, so a difference this large probably comes from another filling of the 4f orbitals. So the order is in doubt.", "Beside the open 4f shell of trivalent Ce, the gap in r²SCAN usually opens at the 4f levels, and one of this size was typically a third of HSE06's in our tests."]}}